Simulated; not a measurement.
{"formula": "Be2TeSe", "space_group": "I-42d", "property": "point defect", "of": {"defect": "interstitial H"}, "method": {"name": "r²SCAN supercell at one k-point, searched from several starting structures in PBEsol, corrected for its size, and set against HSE06's band edges", "program": "VASP 6.6.1, with our DFT code for the band edges and the permittivity, and pydefect 0.10.1 for the correction", "known_error": "Hydrogen's levels were 0.07 eV from measured ones on average in eight semiconductors; formation energies were 0.5 eV off for Schottky and Frenkel pairs, nearly all in halides, and a like calculation of neutral oxygen vacancies was 0.8 eV off."}, "notes": ["Charges from +1 to −1 were calculated, in a supercell of 48 atoms whose images lie 10.1 Å apart. There, at one mean-value k-point, away from Γ, VASP relaxed eleven defect structures with PBEsol, and then, with r²SCAN, the best at each charge that the defect held. A relaxation stops, often at its first step in the second functional, once it is predicted to gain under 4 meV more in the first or 8 meV in the second, and that gain is counted. One that runs out of steps may have up to 50 meV left. The size correction (after Kumagai and Oba) uses a static permittivity of 8.0.", "H₂ is taken as no richer than at 1000 K and 1 bar, and all else is at 0 K.", "Only its likeliest places were calculated, so a lower one may have been missed. Only the nearest neighbours are listed, so longer bonds may be left out. HSE06 often makes so wide a gap too narrow, by a few tenths of an eV or, in the widest, by over 2 eV, so levels may lie further from one edge or both than is given, and one just inside the true gap may be missed. The edges' error also passes into the formation energies of charged states, and of those with a shallow or localised carrier.", "The remaining notes are on the crystal's structure and ground state.", "The gap in r²SCAN is typically 20 to 30% too narrow, by our tests.", "With spin–orbit coupling a gap in r²SCAN is usually too narrow, so it needn't be nearer the real one than the gap without."], "caution": "Some of these results are doubtful; see the notes after them.", "structure": {"cell": {"a": 5.412, "c": 10.811}, "sites": [["Be", "8d", 0.2779, 0.25, 0.125], ["Te", "4a", 0, 0, 0], ["Se", "4b", 0, 0, 0.5]], "relaxed_in": "r²SCAN", "starting_structure": "a calculated one from the Alexandria database"}, "values": {"host_band_gap_eV": 2.95, "stable_charges": [1, -1], "transition_levels": [{"charges": "+1/-1", "above_valence_band_eV": 1.11, "below_conduction_band_eV": 1.84}], "formation_energy_with_fermi_level_at_valence_band_top_eV": {"+1": 1.28, "-1": 3.5}, "formation_energy_with_fermi_level_in_mid_gap_eV": 2.03, "growth_for_these_energies": {"favours_the_defect": "most", "chemical_potentials_from_elements_at_0_K_eV": {"H": -0.71}, "in_equilibrium_with": ["H₂ gas at 1000 K and 1 bar"]}}, "ground_state": {"method": "r²SCAN", "program": "our DFT code", "energy_above_hull_meV_per_atom": 28, "magnetic_order": "none"}, "notes_on_the_results": {"notes": ["Aligned by the mean electrostatic potential, HSE06's valence-band top lies 0.31 eV below r²SCAN's, and its conduction-band bottom 0.03 eV above r²SCAN's, whose gap is 2.62 eV with the supercell's settings. These values leave out spin–orbit coupling, which narrows the ground state's gap by 0.19 eV. Unless it is said below, a deep level stays put while those edges move, so its depth changes by that edge's shift.", "The level (+1/−1) takes more than one electron at once (negative U), and there the charge 0 lies 0.32 eV higher with its hole self-trapped (and its self-interaction taken out).", "At a charge of +1, it has 1 Be at 1.67 Å and 1 Te at 1.71 Å. At a charge of −1, it has 2 Be at 1.43 Å.", "The following capture's numbers are only for information, and aren't settled, since one of its two states is never stable. At a charge of 0 the defect can capture an electron from the conduction-band bottom, which frees 2.16 eV. The atoms then move, by 3.1 amu^½ Å in mass-weighted distance, and give 0.43 eV to phonons, so the emission peaks at 1.73 eV. Of that relaxation, 0.11 eV is the correction for the cell's size, mostly for the ions' polarisation beyond it. The motion and its forces are only those within the cell. By the forces that set off that motion, the phonons' mean energy is 43 meV, and so the Huang–Rhys factor is 10. That makes the band 0.32 eV wide at half its height in the cold, and 0.39 eV at 300 K. The two states' parabolas cross 1.7 eV up, which is the classical barrier to capture without light. Any error in HSE06's gap passes into these energies. This capture is at the level (0/−1), 0.79 eV above the valence-band top and 2.16 eV below the conduction-band bottom. That isn't among the levels above, since the state at a charge of 0 misses being stable by 0.32 eV where it comes nearest. In that state the hole traps itself. It is shared by two Te, which close from 3.80 to 3.51 Å and hold 44% and 18% of its orbital.", "With the Fermi level at the valence-band top, the formation energy is 2.71 eV at a charge of 0. By these runs that charge is never stable."]}, "run_times": {"this_property": ["Our DFT code, r²SCAN single point (8 atoms, 75 k-points): 6 s on 4 vCPUs (Intel Xeon Platinum 8375C).", "Our DFT code, HSE06 single point with band energies (8 atoms, 75 k-points, bands at 1 k-point): 41 s on 16 vCPUs (AMD EPYC).", "Our DFT code, r²SCAN single point with band energies (8 atoms, 147 k-points, bands at 4 k-points): 9 s on 4 vCPUs (AMD EPYC).", "Our DFT code, r²SCAN DFPT Γ-point phonons, permittivity and Born charges with their ground state (8 atoms, 5×5×5 k-mesh, further k-points of its own for the field's response): 16 s on 16 vCPUs (AMD EPYC).", "pydefect, finite-size charge corrections, 20 runs: 2 to 4 s each on 4 vCPUs (AMD EPYC), summing to 49 s.", "Its runs, timed or not, include those on the perfect crystal, and any on an element, but not those behind its hull of competing phases."]}}